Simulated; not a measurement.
{"formula": "In", "space_group": "R-3m", "property": "plasma frequency and Fermi velocity", "method": {"name": "r²SCAN", "program": "The DFT code and BoltzTraP2 26.3.1", "known_error": "In our tests on 28 metals, its plasma frequencies missed the measured ones by 13% in the median and were mostly too high, most of all in the magnets Fe and FeSn, at 1.7 and 2.6 times the measured."}, "notes": ["BoltzTraP2 interpolated the bands from 765 irreducible k-points. The sums over the Fermi surface are at 300 K, without spin–orbit coupling. The plasma frequency is Drude's, unscreened. All electrons are taken to have one mean free path λ, which isn't calculated. Correlations that make electrons heavier are left out."], "caution": "The crystal's structure or ground state is in some doubt; see the notes after the results.", "structure": {"cell": {"a": 3.329, "c": 24.692}, "sites": [["In", "3a", 0, 0, 0], ["In", "6c", 0, 0, 0.222]], "relaxed_in": "r²SCAN", "starting_structure": "a calculated one from the Alexandria database"}, "values": {"plasma_frequency_eV": 9.76, "rms_fermi_velocity_1e5_m_per_s": 14.7, "resistivity_times_mean_free_path_1e-16_ohm_m2": 8.01, "lowest_plasma_frequency_eV": 9.51, "highest_plasma_frequency_eV": 10.22, "resistivity_times_mean_free_path_along_best_axis_1e-16_ohm_m2": 7.5, "resistivity_times_mean_free_path_along_worst_axis_1e-16_ohm_m2": 8.29}, "measured": ["Measured on In (I4/mmm): plasma energy 10.9 eV (unrestricted Drude plus two-Lorentz fit)."], "ground_state": {"method": "r²SCAN", "program": "dft", "energy_above_hull_meV_per_atom": 9, "magnetic_order": "none"}, "notes_on_the_results": {"notes": ["The plasma frequency is 9.51 eV in the ab plane and 10.22 along c, with a root mean square of 9.76. On their own k-mesh, these sums have 0.44 states per eV and atom at the Fermi level.", "The resistivity times λ is 8.29 × 10⁻¹⁶ Ω m² in the ab plane and 7.50 along c, with a harmonic mean of 8.01.", "The remaining notes are on the crystal's structure and ground state.", "Another structure of this formula, a measured one (COD 2100456) in space group I4/mmm, lies 9 meV per atom below the crystal."]}, "run_times": {"this_property": ["r²SCAN single point with band energies, 5 runs (3 atoms, 722 k-points): from 6 s (bands at 111 k-points) to 20 s (bands at 765 k-points) on 4 vCPUs (AMD EPYC), summing to 58 s.", "BoltzTraP2, band interpolation and Boltzmann transport, 3 runs (3 atoms, 5 bands): from 11 s (111 irreducible k-points) to 14 s (765 irreducible k-points) on 4 vCPUs (AMD EPYC), summing to 36 s.", "Together these used 6.3 vCPU-minutes."]}}